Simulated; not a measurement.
{"step": "Rh(EtCp)(CO)2* + O* → Rh(EtCp)(CO)* + CO2*", "abbreviations": {"EtCp": "ethylcyclopentadienyl, C7H9"}, "face": "Rh(111)", "about": "Part of a network of reactions for the thermal atomic layer deposition of Rh on itself. The slab was cut from the crystal at rev-vdW-DF2's lattice (a = 3.811 Å), and is 6.6 Å thick, with its lowest 50% of atoms held. In rev-vdW-DF2's tests of this slab with Cl, CO and an adatom, a finer k-mesh than the energies' moved an energy of adsorption by up to 0.01 eV (0.6%), a wider cell (where the site was the same) by 0.04 eV (2.1%), and more held layers by 0.06 eV (3.0%), where the percentages are of those energies' mean size. The clean slab has no moment in rev-vdW-DF2, but r²SCAN+rVV10 has a magnetic state that is 3 meV an atom lower, which isn't used.", "method": "Plane-wave PAW DFT in our DFT code. rev-vdW-DF2 made the structures and vibrations, from starts that learned potentials proposed, and r²SCAN+rVV10, optB88-vdW and RPBE are single points on those structures. optB88-vdW is close kin to rev-vdW-DF2, so their agreement shows little, and RPBE has no dispersion, so it binds large fragments too weakly. A star marks what is adsorbed. Each fragment is alone in its cell on a clean face, where a film that grows is crowded and rough. Energies are electronic, with no zero-point energy unless they say so. The slab is Rh100, with its lowest 50 atoms held, in a cell of 1.57 nm² by 27.5 Å, with a dipole correction. Its k-mesh is 2×2 shifted for structures and 3×3 for energies, which are extrapolated from a Gaussian smearing of 0.2 eV. Each energy had a search for lower electronic states. rev-vdW-DF2's also tested for a magnet, and the other methods have spin only where it found one. Wavenumbers are with the slab held still, so by the reduced mass the stretch of a bond to one of its atoms is too low, by up to about half where that atom is much the lighter. Reactants and products are each at their lowest found, and apart, from runs that aren't among those timed here. For a metal complex that any cycle doses, a whole silane, H2, O2, O3 and N2O, that is only among the forms in which it lands from the gas. Atoms count as bonded within 1.22 times the sum of their covalent radii plus 0.1 Å, and hollows of different stacking aren't told apart.", "search": "The learned potential PET-MAD began 18 scans and 40 guesses with the bonds half made, and refined the lowest, which it also tried at 24 other places. Another learned potential climbed from 32 copies of the lowest tops. DFT tried 2 of the lowest paths, and a lower one may exist. Moves between sites and conformers are taken to be faster than the step. One calculator jumped between all these structures, which is the likely cause of any warning on its trajectory's energy.", "known_errors": ["Against 15 barriers of small molecules on Ru, Rh, Ir and NiAl, derived from measurements (three are those of functionals that match molecular beams, one of them RPBE), the mean absolute error was 0.41 eV (46% of the mean size) in rev-vdW-DF2, 0.50 (55%) in r²SCAN+rVV10, 0.35 (39%) in optB88-vdW and 0.16 (18%) in RPBE. On average rev-vdW-DF2 put the 7 from the gas 0.56 eV (77%) too low, the 5 splittings on the surface 0.29 eV (31%) too low and the 3 recombinations 0.28 eV (22%) too high. In rev-vdW-DF2, 29 differences between them of over 0.2 eV (0.87 on average) were 58% off, and 86% had the right sign. So rev-vdW-DF2 missed our pass mark (0.2 eV and 25%, with differences under 50% off and 85% right in sign). RPBE met it. Trends between faces are barely tested. No measured case had a halogen, a precursor or a large ligand, or was on Mo or a silicide.", "In all 26 whole reactions that were checked against tabulated enthalpies (of metal halides, carbonyls and RuO₄), all four methods put the way from the gaseous precursor to the film too far uphill, by a mean 1.6 to 1.9 eV a molecule (47% to 57% of the mean size). Their spread doesn't show this error, and how it's shared among the steps is unknown.", "A random 162 steps were searched again on PET-MAD alone, about three times as hard and from another seed. In rev-vdW-DF2 its top was over 0.1 eV lower (about 14% of a typical barrier) in 24, and that much higher in 11. Only 10 of the lower ones were converged saddles that lead to the products, and those were at most 0.5 eV lower.", "As a test of the program alone, VASP made r²SCAN+rVV10 single points on the same structures for 1099 steps of smaller fragments without spin. Its barriers differed from our DFT code's by a mean 0.004 eV (0.6% of their mean size), and by at most 0.03."], "outcome": "The top is a saddle that was converged on DFT's forces, with a negative curvature along its mode. DFT relaxations from its two sides gave the structures before and after it. Those could stop at 0.05 eV/Å, so either may be a shelf and no true minimum.", "top_above_the_reactants_eV": {"rev-vdW-DF2": 1.3, "r²SCAN+rVV10": 1.4, "optB88-vdW": 1.3, "RPBE": 1.42, "range": "0.12 eV, 9% of their mean size (0.10 eV without RPBE)"}, "reaction_energy_eV": {"rev-vdW-DF2": 0.4, "r²SCAN+rVV10": 0.55, "optB88-vdW": 0.36, "RPBE": -0.15, "range": "0.70 eV, 192% of their mean size (0.19 eV without RPBE)", "signs": "differ, but only by RPBE's"}, "rates": {"about": "By transition-state theory, at kT/h over the highest in free energy of the top and the two sides, with no tunnelling, diffusion or count of equivalent paths. Where two fragments meet, a constant is per site, and is to be multiplied by both coverages. The adsorbate's atoms vibrate harmonically on a rigid slab, with imaginary modes and those under 50 cm⁻¹ raised to that, which understates the entropy of what is loosely bound.", "°C": [200, 300, 400], "forward": {"rev-vdW-DF2_zero_point_change_to_the_top_eV": -0.03, "rev-vdW-DF2_prefactor_over_the_top_at_300_°C_per_s": "4.5e+12", "log10_rate_constant_per_s": {"rev-vdW-DF2": [-0.9, 1.5, 3.2], "r²SCAN+rVV10": [-2.0, 0.6, 2.4], "optB88-vdW": [-1.0, 1.4, 3.1], "RPBE": [-2.2, 0.4, 2.2], "range": [1.3, 1.1, 1.0], "range_without_RPBE": [1.1, 0.9, 0.8]}}, "backward": {"rev-vdW-DF2_zero_point_change_to_the_top_eV": -0.05, "rev-vdW-DF2_prefactor_over_the_top_at_300_°C_per_s": "1.2e+10", "log10_rate_constant_per_s": {"rev-vdW-DF2": [1.1, 2.7, 3.8], "r²SCAN+rVV10": [1.6, 3.1, 4.1], "optB88-vdW": [0.6, 2.3, 3.4], "RPBE": [-6.1, -3.3, -1.3], "range": [7.7, 6.4, 5.4], "range_without_RPBE": [1.0, 0.8, 0.7]}}}, "in_rev-vdW-DF2": {"apart": {"Rh(EtCp)(CO)2*": "Rh to 3 Rh; C to 1 Rh (×2)", "O*": "O to 3 Rh", "Rh(EtCp)(CO)*": "Rh to 3 Rh; C to 1 Rh", "CO2*": "no bond to the slab"}, "along_the_path": {"before": {"eV_against_the_top_on_the_structures_mesh": -1.15, "parting_Rh1–C20_Å": 2.1, "forming_C20–O22_Å": 3.14, "bonded": "Rh to 3 Rh; C to 1 Rh (×2); O to 3 Rh"}, "top": {"eV_against_the_top_on_the_structures_mesh": 0.0, "parting_Rh1–C20_Å": 2.12, "forming_C20–O22_Å": 1.8, "bonded": "Rh to 3 Rh; C to 1 Rh (×2); O to 2 Rh"}, "after": {"eV_against_the_top_on_the_structures_mesh": -0.92, "parting_Rh1–C20_Å": 3.73, "forming_C20–O22_Å": 1.28, "bonded": "Rh to 3 Rh; C to 1 Rh (×2); O to 1 Rh"}}, "at_the_top": {"bonds_to_the_slab_Å": {"Rh1–Rh(s)": [2.7, 2.71, 2.72], "C18–Rh(s)": [1.96], "C20–Rh(s)": [2.09], "O22–Rh(s)": [2.01, 2.04]}, "own_bonds_Å": {"C2–C6": 1.53, "Rh1–C9": 2.31, "C6–C9": 1.5, "Rh1–C10": 2.31, "C9–C10": 1.44, "Rh1–C12": 2.31, "C10–C12": 1.43, "Rh1–C14": 2.23, "C12–C14": 1.43, "Rh1–C16": 2.24, "C9–C16": 1.43, "C14–C16": 1.44, "Rh1–C18": 2.04, "C18–O19": 1.19, "Rh1–C20": 2.12, "C20–O21": 1.19}, "bader_charge_e": -0.64, "bader_charges_e": {"Rh1": 0.44, "C2": 0.02, "C6": 0.07, "C9": -0.06, "C10": -0.1, "C12": -0.08, "C14": -0.08, "C16": -0.09, "C18": 0.82, "O19": -1.1, "C20": 0.96, "O21": -1.12, "O22": -0.73}, "work_function_eV": {"clean": 5.42, "with_it": 4.75}, "d_band_centre_of_the_bonded_atoms_when_clean_eV": -1.77, "largest_move_of_a_slab_atom_Å": 0.17, "wavenumbers_cm-1": "354i 32 48 58 73 95 101 110 131 139 154 188 218 231 247 264 280 293 315 343 368 387 396 418 439 504 550 562 580 623 759 781 806 810 851 882 898 969 1009 1030 1037 1046 1056 1191 1211 1246 1294 1333 1356 1363 1384 1416 1434 1447 1454 1708 1768 2906 2919 2976 2991 3019 3109 3120 3141 3158", "structure_Å": "Rh1 0.00 0.00 2.29; C2 3.70 -0.54 3.73; H3 4.62 -0.11 4.15; H4 3.84 -1.63 3.65; H5 3.58 -0.14 2.71; C6 2.51 -0.18 4.62; H7 2.66 -0.60 5.63; H8 2.44 0.91 4.74; C9 1.18 -0.70 4.14; C10 0.97 -1.84 3.30; H11 1.74 -2.45 2.83; C12 -0.44 -2.08 3.19; H13 -0.91 -2.90 2.66; C14 -1.10 -1.04 3.92; H15 -2.18 -0.91 4.01; C16 -0.10 -0.20 4.52; H17 -0.29 0.67 5.15; C18 1.33 1.52 2.03; O19 1.85 2.29 2.77; C20 -1.64 1.33 2.12; O21 -2.57 1.36 2.86; O22 -1.32 3.01 1.56; Rh(s) 0.00 -1.45 0.00; Rh(s) -1.39 0.84 0.10; Rh(s) 1.39 0.94 0.16; Rh(s) -2.69 3.28 0.07; Rh(s) -0.01 3.29 0.06"}}, "notes": ["Whatever has over nine atoms other than H is in a wider cell than the rest. Each energy is taken against its own cell's clean slab."], "run_times": ["a search for a fragment's poses with the learned potential PET-MAD (121 atoms): 2,122 s on 16 vCPUs (AMD EPYC).", "a search for a step's saddles with the learned potential PET-MAD (122 atoms): 4,120 s on 16 vCPUs (AMD EPYC).", "rev-vdW-DF2 search for a saddle and its ends in our DFT code, with the learned potential PET-MAD choosing the steps, 2 runs (122 atoms): 1,399 to 2,822 s each on 16 vCPUs (AMD EPYC).", "rev-vdW-DF2 relaxation of a slab in our DFT code (100 atoms): 59 s on 16 vCPUs (AMD EPYC).", "rev-vdW-DF2 single point on a slab in our DFT code, with a search for lower electronic states, 3 runs (100 to 122 atoms): 39 to 1,006 s each on 16 vCPUs (AMD EPYC).", "r²SCAN+rVV10 single point on a slab in our DFT code, with a search for lower electronic states, 2 runs (100 to 122 atoms): 298 to 743 s each on 16 vCPUs (AMD EPYC, Intel Xeon).", "optB88-vdW single point on a slab in our DFT code, with a search for lower electronic states, 2 runs (100 to 122 atoms): 86 to 119 s each on 16 vCPUs (AMD EPYC).", "RPBE single point on a slab in our DFT code, with a search for lower electronic states, 2 runs (100 to 122 atoms): 68 to 108 s each on 16 vCPUs (AMD EPYC).", "searches for saddles and their ends with a learned potential, and not DFT (122 atoms): 11 s on one shared H100.", "rev-vdW-DF2 force constants of an adsorbate by finite differences in our DFT code, 4 runs (122 atoms): 1,114 to 1,476 s each on 16 vCPUs (AMD EPYC)."]}